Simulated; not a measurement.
{"formula": "CaCu6Ga6", "space_group": "Immm", "property": "optical response and colour of a metal", "method": {"name": "r²SCAN", "program": "dft", "known_error": "In our tests on 21 metals, its reflectance near 633 nm missed the measured one by 4 percentage points in the median, but by 19 to 28 in copper, TiN and AuAl₂, and in an earlier test by 38 in VN."}, "notes": ["The spectrum is that of independent particles, without local fields or spin–orbit coupling. The free electrons' damping isn't calculated, but taken as 0.1 eV. The transitions between bands are smeared by 0.1 eV, and their lifetimes, which would smooth peaks and dips, are left out.", "A reflectance is a flat surface's at normal incidence, and the colour is that of its mirror reflection in daylight. They and ε are means over polarisations. The film is free-standing and has that mean ε, and the sunlight is AM1.5G. The sphere is far smaller than the wavelength, and a value for a range is a mean over photon energy.", "r²SCAN puts the filled d bands of Cu too high, so any transitions from them begin too low, in a true metal by some tenths of an eV.", "The lowest plasmon is taken as the first energy at which ε₁ rises through zero with an ε₂ under 2, or under 5 if that zero is sharp. The strongest peak of energy loss can lie far higher. Over 8 eV ε₁ often grazes zero, so the plasmon can be many eV wide, and another zero could have counted. Its energy hasn't been tested against measurement."], "structure": {"cell": {"a": 5.063, "b": 8.508, "c": 8.679}, "sites": [["Ca", "2a", 0, 0, 0], ["Cu", "4h", 0, 0.2651, 0.5], ["Cu", "8k", 0.25, 0.25, 0.25], ["Ga", "4g", 0, 0.3474, 0], ["Ga", "4i", 0, 0, 0.3489], ["Ga", "4j", 0.5, 0, 0.1975]], "relaxed_in": "r²SCAN", "starting_structure": "a calculated one from the Alexandria database"}, "values": {"unscreened_plasma_energy_of_free_electrons_eV": 5.32, "least_unscreened_plasma_energy_over_polarisations_eV": 4.67, "polarisation_of_plasmon_and_onset": "along a", "lowest_plasmon_eV": 14.17, "interband_onset_eV": null, "reflectance_percent": {"450 nm": 65, "550 nm": 67, "633 nm": 66, "650 nm": 66}, "permittivity_at_633_nm": {"ε1": -9.8, "ε2": 27}, "interband_ε2": {"0.5 eV": 71, "0.75 eV": 59, "1 eV": 53, "1.25 eV": 43, "1.5 eV": 32, "2 eV": 27, "3 eV": 14, "5 eV": 7.0}, "plasmonic_quality_−ε1/ε2_at_633_nm": 0.36, "colour_CIELAB": {"L*": 85, "a*": -1, "b*": 2, "C*": 2}, "sunlight_absorbed_by_an_opaque_piece_percent": 30, "daylight_through_a_10_nm_film_percent": 16, "width_of_hyperbolic_range_eV": 0.0, "absorption_of_a_small_sphere_in_water_um2_per_um3": {"400 to 700 nm": 12, "700 to 1350 nm": 3.4}, "mean_interband_ε2_from_800_to_2500_nm": 50}, "ground_state": {"method": "r²SCAN", "program": "dft", "energy_above_hull_meV_per_atom": 0, "magnetic_order": "none"}, "notes_on_the_results": {"notes": ["The free electrons' plasma energy is 5.32 eV (6.0 along a, 5.2 along b and 4.7 along c). The plasmon is given for light polarised along a, where the crystal conducts best. With the transitions between bands, the lowest plasmon lies at 14.17 eV, where that polarisation's ε₁ rises through zero and ε₂, with the free electrons' part, is 0.71.", "For light polarised along a, the ε₂ of the transitions between bands is already over 1 at 0.3 eV, the lowest energy that is looked at, so no onset is given. A clear window, in which it stays under 1 just above the plasmon, is looked for only where the plasmon lies under 5 eV.", "At 633 nm, depending on the polarisation, it reflects 69% along a, 63% along b and 66% along c, a contrast of 6 points.", "The absorption of a small sphere of it in water has no strong, clear peak between 0.5 and 5 eV, but rises to 75 μm² per μm³ by 5 eV. The sphere's plasmon needs ε₁ near −3.5 and a small ε₂."]}, "run_times": {"this_property": ["r²SCAN single point with independent-particle optics (13 atoms, 320 k-points, 80-point k-mesh for the optics, 167 bands, k·p interpolation between the k-points): 2.2 min on 4 vCPUs (AMD EPYC)."]}}